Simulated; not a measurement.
{"formula": "Ca2Mg3Pt2Sn", "space_group": "Cm", "property": "Bader charges", "method": {"name": "r²SCAN, with Bader's analysis of the density", "program": "our DFT code", "known_error": "In our tests on over 100 crystals, our DFT code's and VASP's mean charges of an element differed by 0.01 e in the median, and by about 0.3 e at most, in perchlorates, where our DFT code's match a calculation with all the electrons."}, "notes": ["Sites are numbered by element in the order of the structure's list, and are given only where an element's atoms differ by 0.05 e or more.", "A Bader charge is not an oxidation state: in a salt it's usually smaller, and in an alloy it also counts how the atoms share the space.", "Our own script averages the atoms' charges, and gives any maximum of the density on a bond between two like atoms of a non-metal or metalloid to those atoms.", "Electrons between the atoms, as in an electride, count as an atom's unless the density has a maximum there.", "The values leave out spin–orbit coupling."], "structure": {"cell": {"a": 10.384, "b": 4.328, "c": 8.018, "beta": 90.78}, "sites": [["Ca", "2a", 0, 0, 0], ["Ca", "2a", 0.1193, 0, 0.5056], ["Mg", "2a", 0.3941, 0, 0.3115], ["Mg", "2a", 0.7162, 0, 0.8102], ["Mg", "2a", 0.7184, 0, 0.1948], ["Pt", "2a", 0.2845, 0, 0.0003], ["Pt", "2a", 0.8332, 0, 0.505], ["Sn", "2a", 0.414, 0, 0.699]], "relaxed_in": "r²SCAN", "starting_structure": "a calculated one from the Open Quantum Materials Database"}, "values": {"mean_charges_e": {"Ca": 1.36, "Mg": 1.25, "Pt": -2.92, "Sn": -0.63}, "charges_of_unlike_sites_e": {"Mg1": 1.13, "Mg2": 1.44, "Mg3": 1.18, "Pt1": -3.15, "Pt2": -2.7}, "mean_basin_volumes_Å3": {"Ca": 15.1, "Mg": 10.8, "Pt": 42.4, "Sn": 32.9}}, "ground_state": {"method": "r²SCAN", "program": "our DFT code", "energy_above_hull_meV_per_atom": 53, "magnetic_order": "none"}, "run_times": {"this_property": ["Our DFT code, r²SCAN single point with Bader charges (8 atoms, 540 k-points): 19 s on 16 vCPUs (AMD EPYC)."]}}